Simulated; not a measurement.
{"formula": "Nb2CoP", "space_group": "P2_1/m", "property": "magnetic moments under pressure", "method": {"name": "r²SCAN, from cells of slightly less and more volume with the shape and atoms relaxed, at 0 K", "program": "dft", "known_error": "In our tests of r²SCAN on three strongly magnetic metals, the net moment's fall with pressure was within 12% of the measured one in two of them, but three times too small in YFe₂, and in 29 crystals whose d ln m/d ln V was 1 or more, another meta-GGA found no magnetic order in half, and typically differed by a factor of two in the rest."}, "notes": ["The remaining notes are on the crystal's structure and ground state.", "r²SCAN puts the magnetic metals Cr, Fe and Co too low in energy beside many of their compounds, so one that has been made can seem unstable, most of all where that element is among its competing phases.", "r²SCAN can give a metal moments that are too large, or that the real one lacks, and can choose the wrong order."], "caution": "The crystal's structure or ground state is in some doubt; see the notes after the results.", "structure": {"cell": {"a": 4.967, "b": 3.515, "c": 7.062, "beta": 110.52}, "sites": [["Nb", "2e", 0.225, 0.25, 0.4262], ["Nb", "2e", 0.7247, 0.25, 0.9264], ["Co", "2e", 0.6439, 0.25, 0.2925], ["P", "2e", 0.144, 0.25, 0.7866]], "relaxed_in": "r²SCAN", "starting_structure": "a calculated one from the Alexandria database"}, "values": {"log_moment_slope_with_log_volume": 3.36, "hydrostatic_bulk_modulus_GPa": 224}, "ground_state": {"method": "r²SCAN", "program": "dft", "energy_above_hull_meV_per_atom": 13, "magnetic_order": "ferromagnetic", "kind_of_order_is_decided_in_this_method": false}, "notes_on_the_results": {"notes": ["With 2% less and more volume (steps of 0.02 in ln V), and the shape and atoms relaxed, in the same magnetic order, the pressure changes by +4.68 and −4.28 GPa, which is a bulk modulus of 224 GPa. Each 1% of volume changes a by 0.30%, b by 0.32% and c by 0.35%, and the angles too.", "The integral of the spin density's size, which is 0.21 μB per atom, changes by −6.40% when squeezed and by +7.02% when stretched, so d ln m/d ln V is 3.36. The net moment changes by −0.032 and +0.035 μB per formula unit.", "The remaining notes are on the crystal's structure and ground state.", "The magnetic order is undecided, since the lowest states are too close to rank with confidence."]}, "run_times": {"this_property": ["r²SCAN relaxation in a fixed cell, 7 runs (8 atoms, 756 k-points, spin-polarised): from 26 s (1 step) to 58 s (4 steps) on 16 vCPUs (AMD EPYC), summing to 5.0 min."]}}